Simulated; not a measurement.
{"formula": "In3GaSb4", "space_group": "P-43m", "property": "surface energy and band edges", "of": {"face": "(1 0 0)", "termination": "half a plane of In, with 2 Sb at 1.66 Å beneath it as cut"}, "method": {"name": "r²SCAN+rVV10 on a slab, with HSE06 for the band edges that are marked so", "program": "dft", "known_error": "In our tests on ten faces, ionisation energies were on average 0.4 eV off in HSE06 and 0.8 in r²SCAN, and up to 1.1 and 1.7 too low (MgO), and seven faces' affinities 0.3 and 0.4 eV off on average, and up to 0.9 and 1.2; the surface energy is untested."}, "notes": ["The cut leaves half of one plane on each side, and a face that ends in a whole plane can have very different values.", "The cut breaks 9.7 In–Sb (2.81 Å) bonds per nm², for the two new faces together.", "The slab is bare and stoichiometric. A learned potential (PET-OMat) chose its cut and starting positions, from which r²SCAN+rVV10 relaxed it, with its middle held. A reconstruction may have been missed.", "The remaining notes are on the crystal's structure and ground state.", "With spin–orbit coupling a gap in r²SCAN+rVV10 is usually too narrow, so it needn't be nearer the real one than the gap without."], "caution": "Some of these results are doubtful; see the notes after them.", "values": {"surface_energy_J_per_m2": 0.71, "ionisation_energy_eV": 4.42, "electron_affinity_eV": 4.31, "ionisation_energy_hse06_eV": 4.52, "electron_affinity_hse06_eV": 4.12, "gap_at_face_eV": 0.11, "tensile_surface_stress_averaged_over_directions_N_per_m": 0.5, "outer_atoms_move_out_from_slab_middle_A": {"In": -1.37}}, "structure": {"cell": {"a": 6.418}, "sites": [["In", "3c", 0, 0.5, 0.5], ["Ga", "1a", 0, 0, 0], ["Sb", "4e", 0.2409, 0.2409, 0.2409]], "relaxed_in": "r²SCAN+rVV10", "starting_structure": "an ordered model of a disordered alloy, made by putting other elements into a structure from the Materials Project or the Crystallography Open Database and relaxing it with the learned potential PET-OMat", "slab": {"atoms": 24, "thickness_A": 19.3, "surface_cell": {"a": 6.42, "b": 6.42, "gamma": 90.0}}}, "ground_state": {"method": "r²SCAN+rVV10", "program": "dft", "energy_above_hull_meV_per_atom": 12, "magnetic_order": "none"}, "notes_on_the_results": {"notes": ["Relaxing moves In atoms by up to 1.4 Å, so the values are of a face that has rearranged, and may no longer end as it was cut.", "The values leave out spin–orbit coupling, which takes the crystal's gap from 0.11 to 0.00 eV, and can move both band edges. If it inverts the bands, the real face may have states that cross the gap.", "The remaining notes are on the crystal's structure and ground state.", "Another structure of this formula, one from Alexandria in space group I-42m, lies 7 meV per atom below the crystal.", "In r²SCAN+rVV10, a gap as narrow as this crystal's is often half the real one, or less."]}, "run_times": {"this_property": ["The learned potential PET-OMat, first guess at the structure, which DFT may not use (8 atoms): 9 s on 4 vCPUs (Intel Xeon).", "The learned potential PET-OMat, screening and relaxations of candidate slabs, 3 runs (at most 128 atoms): from 61 s (1 face) to 3.0 min (9 faces) on 16 vCPUs, summing to 5.1 min.", "r²SCAN+rVV10 single point, 18 runs: from 18 s (24 atoms, 25 k-points, cell with vacuum) to 8.3 min (96 atoms, 20 k-points, cell with vacuum) on 16 vCPUs, summing to 38 min.", "r²SCAN+rVV10 single point, 8 runs: from 13 s (8 atoms, 150 k-points) to 2.4 min (8 atoms, 828 k-points) on 4 vCPUs, summing to 5.2 min.", "r²SCAN+rVV10 relaxation in a fixed cell, 11 runs (cell with vacuum): from 14 s (16 atoms, 16 k-points, 4 steps) to 8.0 min (96 atoms, 9 k-points, 7 steps) on 16 vCPUs (AMD EPYC), summing to 26 min.", "r²SCAN+rVV10 single point with band energies, 5 runs (cell with vacuum): from 25 s (24 atoms, 25 k-points, bands at 11 k-points) to 12 min (96 atoms, 20 k-points, bands at 14 k-points) on 16 vCPUs (AMD EPYC), summing to 22 min.", "r²SCAN+rVV10 single point with band energies, 2 runs (8 atoms, bands at 1 k-point): 8 s (54 k-points) and 9 s (5×5×5 k-mesh) on 4 vCPUs (AMD EPYC).", "HSE06 single point with band energies, 2 runs (8 atoms, 54 k-points): 28 s (bands at 1 k-point) and 35 s (bands at 2 k-points) on 16 vCPUs (AMD EPYC).", "HSE06 single point, 3 runs (cell with vacuum): from 2.1 min (16 atoms, 9 k-points) to 33 min (32 atoms, 6 k-points) on 16 vCPUs (AMD EPYC), summing to 40 min.", "HSE06 single point, 2 runs (64 atoms, 4 k-points, cell with vacuum): 83 min to 3.3 h each on 32 vCPUs.", "Together these used 186 vCPU-hours.", "These runs were for 5 cuts of its faces together."]}}